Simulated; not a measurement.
{"formula": "C6H4Cl2N2Ni", "space_group": "Pnma", "property": "Bader charges", "method": {"name": "r²SCAN+rVV10, with Bader's analysis of the density", "program": "our DFT code", "known_error": "In our tests on over 100 crystals, our DFT code's and VASP's mean charges of an element differed by 0.01 e in the median, and by about 0.3 e at most, in perchlorates, where our DFT code's match a calculation with all the electrons."}, "notes": ["Sites are numbered by element in the order of the structure's list, and are given only where an element's atoms differ by 0.05 e or more.", "A Bader charge is not an oxidation state: in a salt it's usually smaller, and in an alloy it also counts how the atoms share the space.", "Our own script averages the atoms' charges, and gives any maximum of the density on a bond between two like atoms of a non-metal or metalloid to those atoms.", "The remaining notes are on the crystal's structure and ground state.", "Another structure of this formula may hold other molecules, as an isomer does, and then isn't a form of the same compound.", "Without a U, the gap in r²SCAN+rVV10 of a compound with moments on an open d shell can be several times too narrow.", "r²SCAN+rVV10 can choose the wrong magnetic order, or give one to a crystal that really has none."], "caution": "The crystal's structure or ground state is in some doubt; see the notes after the results.", "values": {"mean_charges_e": {"Ni": 1.14, "C": 0.36, "N": -1.28, "H": 0.13, "Cl": -0.61}, "charges_of_unlike_sites_e": {"C1": 0.58, "C2": 0.94, "C3": 0.08, "C4": 0.51, "C5": -0.01, "C6": 0.02, "N1": -1.24, "N2": -1.33, "H1": 0.16, "H2": 0.1, "H3": 0.12, "H4": 0.13}, "mean_basin_volumes_Å3": {"Ni": 9.8, "C": 10.3, "N": 18.2, "H": 6.0, "Cl": 25.9}}, "structure": {"cell": {"a": 15.461, "b": 3.511, "c": 14.072}, "sites": [["Ni", "4c", 0.0092, 0.25, 0.1108], ["C", "4c", 0.0753, 0.25, 0.3078], ["C", "4c", 0.1103, 0.25, 0.4772], ["C", "4c", 0.1371, 0.25, 0.3804], ["C", "4c", 0.183, 0.25, 0.1941], ["C", "4c", 0.225, 0.25, 0.3569], ["C", "4c", 0.2477, 0.25, 0.2618], ["N", "4c", 0.0899, 0.25, 0.5563], ["N", "4c", 0.0986, 0.25, 0.2165], ["H", "4c", 0.0067, 0.25, 0.3237], ["H", "4c", 0.1982, 0.25, 0.119], ["H", "4c", 0.2743, 0.25, 0.4117], ["H", "4c", 0.3147, 0.25, 0.24], ["Cl", "4c", 0.07, 0.25, 0.8188], ["Cl", "4c", 0.4127, 0.25, 0.5261]], "relaxed_in": "r²SCAN+rVV10", "starting_structure": "a measured one from the Crystallography Open Database"}, "ground_state": {"method": "r²SCAN+rVV10", "program": "our DFT code", "energy_above_hull_meV_per_atom": 256, "magnetic_order": "antiferromagnetic", "kind_of_order_is_decided_in_this_method": false}, "notes_on_the_results": {"notes": ["The basins leave out 4% of the cell, where the density is under 0.001 electrons per bohr³.", "The remaining notes are on the crystal's structure and ground state.", "Another structure of this formula, in space group Amm2, lies 7 meV per atom below the crystal.", "The magnetic order is undecided, since the lowest states are too close to rank with confidence."]}, "run_times": {"this_property": ["Our DFT code, r²SCAN+rVV10 single point with Bader charges (60 atoms, 56 k-points, spin-polarised): 2.7 min on 16 vCPUs (AMD EPYC)."]}}